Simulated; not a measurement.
{"material": "amorphous Sb₄₈Ge₁₆Se₂₉S₇", "family": "selector and phase-change alloys", "design": {"base": "Sb", "second": "Ge", "second_percent": 16, "third": "S", "third_percent": 7, "fourth": "Se", "fourth_percent": 29}, "nominal_atomic_percent": {"Ge": 16.0, "S": 7.0, "Sb": 48.0, "Se": 29.0}, "method": "One cell of this glass, which learned potentials quenched from the melt and DFT then relaxed. One cell's values scatter about the glass's. The melts were cooled under a load, which was chosen to bring six trial glasses near their measured densities. So fast a quench leaves more disorder than a real glass has, and the composition may really crystallise or unmix. The cells were relaxed in r²SCAN+rVV10 at one k-point, without spin, first by VASP and then more tightly by our DFT code, which moved this cell's atoms by up to 0.91 Å. The density, the neighbours, the spectrum and HSE06's levels are our DFT code's, of the cells as it left them. The moduli, the formation energy and any dielectric constant are VASP's, of the cells as VASP had left them. A cell counts as relaxed if no force is over 0.15 eV/Å. A learned potential proposes how the ions follow a strain or a field, and directions in which it slides are pinned. That can leave one cell's modulus a fifth too high. The moduli are Voigt's averages, an upper bound. Neighbours are counted within 0.4 Å of the sum of their covalent radii but not across four-membered rings, and their means are over the atoms. The mean bond length averages each kind of bond's median. The formation energy is from the elements' crystals and molecules, whose runs had their own cutoff and k-meshes, with no correction. The electrons' responses are plain r²SCAN's. The spectrum is our DFT code's, of independent electrons on a 2×2×2 mesh, with the empty bands raised by HSE06's shift. Tauc's line is fitted where α is 100,000 to 400,000 per cm. The index is at 1550 nm, from that spectrum alone. The index leaves out the defects' absorption, below the Tauc gap or under 0.25 eV in r²SCAN. A nearly gapless cell's index can be a fifth from the others'. In plain r²SCAN this cell's gap is 0.34 eV at Γ, but 0.04 eV on the spectrum's mesh, so a gap at Γ overstates its band gap.", "check_against_measurements": {"summary": "Against measurements on chalcogenide films and glasses, this method's mean error, and its root-mean-square error in a change, were: density 3% low and 4% (32 cases, and 1 with no value); Young's modulus 14% low and 20% (32 cases); index 7% high and 11% (18 cases); dielectric constant κ 4% high and 24% (8 cases, and 2 with no value); Tauc gap 22% low and 29% (27 cases). Over amorphous materials of all sorts, they were 1% high and 2% for 50 bond lengths, and 1% high and 13% for 53 coordination numbers. Between like materials the Tauc gap did no better than predicting no change. There were too few cases to judge dielectric constant κ. No formation energy or thermal conductivity was compared. The check didn't have our DFT code's relaxation, spectra and levels, so the errors with those are untested.", "properties": {"density": {"bar": "met", "least_change_taken_as_resolved": "10%"}, "Young's modulus": {"bar": "missed, with an error in a change of 20%, against a bar of 13% and 44% for predicting no change", "least_change_taken_as_resolved": "22%"}, "refractive index": {"bar": "missed, with an error in a change of 11%, against a bar of 3.5% and 22% for predicting no change", "least_change_taken_as_resolved": "13%"}, "mean bond length": {"bar": "missed, with an error in a change of 2.7% among films, against a bar of 2% and 22% for predicting no change", "least_change_taken_as_resolved": "4%"}, "mean coordination number": {"bar": "missed, with an error in a change of 13% (15% among films), against a bar of 10% and 69% for predicting no change", "least_change_taken_as_resolved": "17%"}}, "failed": {"Tauc gap, between like materials": "an error in a change of 29%, against a bar of 9% and 24% for predicting no change"}}, "atoms_in_the_cell": {"Ge": 16, "S": 7, "Sb": 48, "Se": 29}, "density_g_per_cm3": 5.353, "youngs_modulus_gpa": null, "mean_coordination": 2.88, "mean_bond_length_angstrom": 2.669, "formation_energy_ev_per_atom": -0.041, "refractive_index": 4.726, "tauc_gap_ev": 0.54, "bulk_modulus_gpa": null, "shear_modulus_gpa": null, "hse06_gap_between_levels_at_gamma_ev": 0.468, "failures": ["It gave no response to a field. As VASP had left it, its gap in r²SCAN is under 0.25 eV, which is too narrow for a finite field."], "structure_from_the_learned_potential": {"cubic_cell_side_angstrom": 14.185, "positions_angstrom": {"Ge": [[1.069, 11.293, 11.729], [1.441, 12.64, 5.904], [12.873, 1.57, 5.736], [9.245, 12.88, 13.306], [4.148, 0.604, 3.864], [0.831, 13.735, 3.616], [2.317, 0.856, 0.658], [1.988, 7.574, 6.852], [3.189, 12.613, 11.978], [5.472, 6.209, 7.021], [2.083, 12.307, 8.529], [13.197, 9.751, 0.697], [12.543, 12.006, 1.6], [4.346, 10.182, 6.377], [10.229, 12.333, 7.053], [12.716, 13.396, 13.53]], "S": [[9.065, 13.492, 8.565], [11.454, 8.701, 13.934], [10.76, 0.341, 13.132], [4.073, 8.096, 7.659], [3.288, 0.496, 12.642], [9.544, 12.561, 4.94], [4.631, 13.933, 1.761]], "Sb": [[12.499, 2.507, 1.166], [7.862, 1.14, 2.787], [12.814, 3.772, 11.555], [6.309, 7.466, 13.77], [10.606, 6.534, 3.682], [5.975, 2.507, 4.435], [9.623, 7.484, 11.28], [13.12, 9.156, 5.225], [5.194, 8.729, 4.149], [2.294, 4.669, 13.121], [14.008, 6.28, 12.363], [9.897, 9.247, 4.367], [9.984, 1.884, 6.204], [12.794, 10.217, 7.941], [4.0, 8.015, 12.19], [10.822, 1.036, 8.863], [5.949, 9.175, 10.352], [6.813, 10.809, 7.373], [6.567, 6.423, 2.265], [9.252, 2.668, 10.668], [9.866, 4.641, 7.095], [0.189, 0.109, 9.2], [4.242, 4.687, 2.319], [7.077, 12.615, 5.118], [12.293, 8.52, 11.427], [8.264, 5.195, 4.743], [2.091, 3.861, 6.027], [0.908, 6.635, 9.21], [7.294, 3.421, 8.736], [7.524, 8.453, 5.87], [8.038, 9.656, 12.357], [9.09, 7.269, 8.458], [6.635, 6.415, 9.521], [7.829, 5.447, 12.47], [7.369, 2.452, 0.267], [7.157, 1.188, 6.762], [3.817, 11.584, 1.686], [8.82, 9.497, 1.661], [12.707, 6.248, 0.796], [3.951, 1.526, 8.742], [12.405, 5.635, 6.031], [1.661, 2.427, 10.242], [8.966, 5.341, 1.129], [9.762, 3.253, 3.192], [0.172, 4.034, 8.213], [6.737, 13.95, 13.411], [5.588, 2.475, 10.87], [6.516, 10.822, 2.795]], "Se": [[4.793, 3.082, 0.317], [14.12, 8.079, 2.116], [3.973, 4.322, 7.852], [12.482, 12.929, 7.077], [2.891, 6.372, 0.809], [9.625, 11.546, 11.396], [4.152, 12.864, 9.757], [12.65, 7.492, 8.77], [3.876, 12.863, 5.292], [1.499, 9.644, 5.74], [1.219, 12.763, 1.349], [14.035, 1.268, 13.569], [2.205, 6.212, 4.928], [12.789, 0.455, 3.519], [10.158, 10.135, 7.93], [13.368, 3.723, 4.581], [13.233, 12.462, 11.285], [10.947, 4.647, 9.955], [3.772, 5.611, 11.155], [9.903, 11.916, 1.344], [0.97, 9.618, 13.411], [1.047, 0.889, 6.706], [4.584, 11.167, 13.359], [2.081, 1.692, 3.453], [1.618, 10.202, 9.712], [11.091, 3.857, 13.524], [12.831, 11.433, 4.093], [0.233, 4.243, 1.402], [7.085, 0.321, 10.911]]}}, "structure_relaxed_by_dft": {"cubic_cell_side_angstrom": 14.348, "positions_angstrom": {"Ge": [[1.038, 11.319, 11.888], [1.647, 12.986, 5.682], [13.025, 1.494, 5.924], [9.432, 12.871, 13.303], [4.417, 0.849, 3.785], [1.053, 14.256, 3.587], [2.083, 1.008, 0.372], [2.03, 7.74, 7.052], [3.196, 12.514, 12.249], [5.543, 6.689, 7.003], [2.387, 12.357, 8.63], [13.368, 9.924, 0.703], [12.729, 12.301, 1.564], [4.325, 10.633, 6.56], [10.414, 12.383, 7.126], [12.828, 13.547, 13.655]], "S": [[9.229, 13.522, 8.647], [11.559, 8.854, 14.184], [10.867, 0.224, 13.095], [4.098, 8.45, 7.772], [3.212, 0.303, 12.77], [9.762, 12.848, 5.036], [4.935, 14.314, 1.735]], "Sb": [[12.476, 2.516, 1.16], [8.268, 1.324, 2.795], [12.805, 3.807, 11.711], [6.255, 7.633, 13.875], [11.096, 6.83, 3.957], [6.316, 2.641, 4.472], [9.677, 7.354, 11.687], [13.345, 9.042, 5.949], [5.089, 9.155, 4.289], [2.094, 4.744, 13.228], [13.971, 6.351, 12.505], [10.109, 9.532, 4.376], [9.993, 1.978, 6.346], [12.759, 10.366, 8.486], [4.001, 8.119, 12.184], [10.865, 1.007, 8.928], [6.117, 9.141, 10.381], [6.852, 10.977, 7.454], [6.508, 6.819, 2.276], [9.19, 2.54, 10.722], [9.853, 4.763, 7.177], [0.369, 0.046, 9.325], [4.634, 4.611, 2.063], [7.262, 12.738, 5.17], [12.25, 8.664, 11.607], [8.606, 5.626, 4.71], [1.876, 3.902, 6.102], [0.942, 6.771, 9.452], [7.25, 3.419, 8.781], [7.305, 8.507, 5.99], [8.144, 9.671, 12.489], [9.119, 7.221, 8.86], [6.565, 6.361, 9.543], [7.5, 5.271, 12.972], [7.894, 2.089, 0.05], [7.259, 1.17, 6.837], [4.1, 11.994, 1.921], [9.112, 9.57, 1.536], [12.74, 6.345, 0.83], [3.809, 1.538, 8.612], [12.492, 5.662, 6.32], [1.693, 2.431, 10.337], [8.976, 5.822, 1.091], [9.927, 3.671, 2.914], [0.23, 4.158, 8.525], [6.925, 13.885, 13.376], [5.508, 2.346, 10.795], [6.768, 10.956, 2.865]], "Se": [[5.559, 3.452, 14.203], [14.243, 8.115, 2.061], [4.219, 3.82, 7.391], [12.691, 12.886, 7.282], [2.966, 6.224, 0.823], [9.901, 11.429, 11.499], [4.335, 12.469, 10.182], [12.761, 7.493, 9.068], [4.063, 13.372, 5.309], [1.435, 9.801, 5.976], [1.333, 13.141, 1.395], [14.087, 1.275, 13.582], [2.135, 6.304, 5.156], [13.086, 0.448, 3.676], [10.2, 10.093, 7.717], [13.339, 3.74, 4.811], [13.411, 12.584, 11.522], [10.921, 4.615, 10.106], [3.629, 5.679, 11.269], [10.06, 12.081, 1.225], [0.889, 9.61, 13.53], [1.071, 0.867, 6.8], [4.518, 11.185, 13.806], [2.352, 1.987, 3.41], [1.338, 10.354, 9.734], [11.093, 3.801, 13.684], [12.466, 10.717, 4.212], [0.015, 4.276, 1.474], [7.153, 0.285, 10.866]]}}, "structure_as_vasp_had_left_it": {"cubic_cell_side_angstrom": 14.317, "positions_angstrom": {"Ge": [[1.036, 11.46, 11.838], [1.492, 12.867, 5.686], [12.983, 1.452, 5.781], [9.427, 12.909, 13.508], [4.356, 0.712, 3.799], [1.015, 14.116, 3.491], [2.558, 1.02, 0.543], [2.007, 7.583, 6.957], [3.212, 12.659, 12.067], [5.542, 6.448, 7.041], [2.201, 12.3, 8.552], [13.282, 9.907, 0.72], [12.483, 12.106, 1.713], [4.292, 10.517, 6.571], [10.321, 12.37, 7.227], [12.806, 13.577, 13.724]], "S": [[9.11, 13.507, 8.729], [11.574, 8.746, 14.085], [10.809, 0.34, 13.322], [4.073, 8.247, 7.747], [3.377, 0.445, 12.688], [9.695, 12.743, 5.106], [4.717, 14.162, 1.658]], "Sb": [[12.65, 2.58, 1.142], [8.176, 1.188, 2.742], [12.843, 3.831, 11.647], [6.307, 7.526, 13.786], [10.906, 6.707, 4.028], [6.272, 2.522, 4.431], [9.663, 7.59, 11.499], [13.248, 9.118, 5.215], [5.081, 9.078, 4.293], [2.217, 4.716, 13.262], [14.059, 6.363, 12.432], [9.778, 9.314, 4.528], [10.01, 1.853, 6.366], [12.891, 10.208, 7.959], [3.998, 8.039, 12.159], [10.861, 0.931, 8.994], [6.079, 9.173, 10.339], [6.818, 10.96, 7.506], [6.686, 6.766, 2.245], [9.212, 2.568, 10.758], [9.878, 4.629, 7.167], [0.261, 0.049, 9.286], [4.486, 4.72, 2.256], [7.206, 12.703, 5.192], [12.342, 8.706, 11.636], [8.454, 5.306, 4.708], [1.879, 3.835, 6.039], [0.949, 6.687, 9.372], [7.29, 3.417, 8.777], [7.356, 8.565, 5.994], [8.054, 9.771, 12.482], [9.122, 7.183, 8.675], [6.602, 6.359, 9.579], [7.942, 5.479, 12.765], [7.56, 2.272, 0.152], [7.196, 1.128, 6.88], [3.767, 11.841, 1.698], [8.696, 9.263, 1.825], [12.834, 6.337, 0.806], [3.875, 1.639, 8.684], [12.484, 5.616, 6.324], [1.661, 2.389, 10.36], [9.17, 5.719, 1.128], [9.923, 3.474, 3.03], [0.203, 4.073, 8.455], [6.889, 13.928, 13.461], [5.553, 2.459, 10.876], [6.579, 10.991, 2.847]], "Se": [[5.004, 3.129, 0.242], [14.256, 8.179, 2.081], [4.2, 4.004, 7.439], [12.561, 12.993, 7.252], [3.033, 6.368, 0.798], [9.957, 11.502, 11.671], [4.244, 12.755, 9.92], [12.79, 7.532, 8.888], [3.942, 13.146, 5.241], [1.39, 9.649, 5.954], [1.335, 13.127, 1.213], [14.145, 1.339, 13.684], [2.205, 6.215, 5.023], [13.031, 0.464, 3.472], [10.251, 10.115, 7.954], [13.405, 3.752, 4.753], [13.412, 12.766, 11.435], [10.903, 4.683, 10.087], [3.621, 5.641, 11.168], [9.967, 11.89, 1.399], [0.886, 9.795, 13.539], [1.032, 0.858, 6.707], [4.506, 11.223, 13.566], [2.326, 1.916, 3.403], [1.457, 10.289, 9.834], [11.185, 3.859, 13.641], [13.015, 11.392, 4.112], [0.243, 4.339, 1.431], [7.129, 0.34, 10.945]]}}, "notes_on_the_results": {"why_null": "Values of youngs_modulus_gpa, bulk_modulus_gpa and shear_modulus_gpa that aren't known to be sound are left out."}, "run_times": ["melt and quench on a learned NEP in LAMMPS, and an anneal on PET-MAD-S 1.6, 6 runs (100 atoms): 1,068 to 1,305 s each on 4 vCPUs (AMD EPYC).", "r²SCAN+rVV10 relaxation in our DFT code, 6 runs (100 atoms): 84 to 215 s each on 8 vCPUs (AMD EPYC, Intel Xeon).", "r²SCAN optical spectrum and HSE06 levels in our DFT code, 6 runs (100 atoms): 112 to 149 s each on 16 vCPUs (AMD EPYC)."]}